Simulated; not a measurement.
{"formula": "GaTe", "space_group": "C2/m", "property": "a first look at the phonon spectrum and its stability", "method": {"name": "harmonic phonons in a learned potential, starting from the crystal as relaxed in r²SCAN+rVV10", "program": "the learned potential PET-OMat", "settings": {"potential": "PET-OMat"}, "run_in": "PET-OMat", "by_quantity": ["standard entropy: PET-OMat, harmonic, on a structure that the potential relaxed and DFT didn't, at 298 K", "heat capacity: PET-OMat, harmonic, at constant volume, on a structure that the potential relaxed and DFT didn't, at 298 K", "highest phonon at Γ without LO–TO splitting: PET-OMat, harmonic, on a structure that the potential relaxed and DFT didn't"], "in_general": "The potential, and not DFT, relaxes the crystal. Force constants come from moving each atom in a supercell. A potential has no electric fields or spins, so the LO–TO splitting is missing. In PET-MAD, 14 of 217 non-magnetic crystals known at room temperature have imaginary modes, and nine in ten of the stable ones' entropies lie within 8% of measured ones (CRC Handbook; Robie and Hemingway, 1995). The potential gives the forces, and no DFT is run. Our own scripts relax the crystal, and find the force constants and frequencies at the calculated wavevectors. phonopy interpolates, and the scripts sum over its modes.", "caveats": ["The potential has no electric fields, so a polar insulator's LO–TO splitting is missing, and the top of its spectrum may be too low. PET-OMat learned no dispersion forces, so the low modes that move whole layers, chains or molecules are unsure."]}, "notes": ["Dispersion: every mode's frequency in cm⁻¹ along three lines from Γ, in the reciprocal axes of the conventional cell, up to the wave that doubles the primitive cell. A point with * is interpolated. On a superlattice under 10 Å across, a low mode with * can be off by half or more, as one was in HfVGe."], "caution": "Some of these results are doubtful; see the notes after them.", "values": {"has_no_imaginary_phonon_by_a_learned_potential": true, "lowest_optical_phonon_at_Γ_(negative_if_imaginary)_by_a_learned_potential_in_cm⁻¹": 38, "highest_phonon_at_Γ_without_the_LO_shift_by_a_learned_potential_in_cm⁻¹": 268, "lowest_phonon_among_the_waves_that_double_the_cell_(negative_if_imaginary)_by_a_learned_potential_in_cm⁻¹": 6, "most_imaginary_phonon_(negative_or_0_if_there_is_none)_by_a_learned_potential_in_cm⁻¹": 0, "top_of_the_phonon_spectrum_by_a_learned_potential_in_cm⁻¹": 269, "mean_phonon_frequency_by_a_learned_potential_in_cm⁻¹": 124, "ratio_of_the_lowest_phonon_gap's_upper_edge_to_its_lower_(1_if_there_is_no_gap)_by_a_learned_potential": 1.11, "zero-point_energy_by_a_learned_potential_in_meV_per_atom": 23.1, "vibrational_entropy_at_298_K_by_a_learned_potential_in_J/(K·mol_of_atoms)": 42.8, "harmonic_heat_capacity_at_298_K_by_a_learned_potential_in_J/(K·mol_of_atoms)": 24.0}, "structure": {"cell": {"a": 17.595, "b": 4.084, "c": 10.542, "beta": 105.27}, "sites": [["Ga", "4i", 0.0629, 0, 0.0825], ["Ga", "4i", 0.2604, 0, 0.6987], ["Ga", "4i", 0.3623, 0, 0.5829], ["Te", "4i", 0.0409, 0, 0.3254], ["Te", "4i", 0.3395, 0, 0.3248], ["Te", "4i", 0.345, 0, 0.9481]], "relaxed_in": "r²SCAN+rVV10", "starting_structure": "a measured one from the Crystallography Open Database"}, "notes_on_the_results": {"notes": ["Harmonic phonons in the learned potential PET-OMat, which learned PBE, from moving each atom in a supercell at least 8 Å across. The potential itself relaxed the crystal, to 34.99 Å³ per atom (15% more than in r²SCAN+rVV10, with β 5° wider), and every value here is for that structure, which DFT didn't relax. The potential has no electric fields, so a polar insulator's LO–TO splitting is missing, and the top of its spectrum may be too low. PET-OMat learned no dispersion forces, so the low modes that move whole layers, chains or molecules are unsure.", "Structure as PET-OMat, and not DFT, relaxed it: {\"group\": \"C2/m\", \"cell\": {\"a\": 19.19, \"b\": 4.142, \"c\": 11.243, \"beta\": 109.99}, \"sites\": [[\"Ga\", \"4i\", 0.0617, 0, 0.0844], [\"Ga\", \"4i\", 0.2651, 0, 0.6922], [\"Ga\", \"4i\", 0.3594, 0, 0.5889], [\"Te\", \"4i\", 0.0471, 0, 0.3176], [\"Te\", \"4i\", 0.3301, 0, 0.3371], [\"Te\", \"4i\", 0.3521, 0, 0.9384]]} Neighbours: Ga1 has 1 Ga at 2.48 Å and 3 Te (2 at 2.72 and 1 at 2.73 Å) [GaTe₃, with angles of 99 and 111°]. Ga2 has 1 Ga at 2.46 Å and 3 Te (1 at 2.70 and 2 at 2.71 Å) [GaTe₃, with angles of 100 and 106°]. Ga3 has 1 Ga at 2.46 Å and 3 Te (1 at 2.69 and 2 at 2.71 Å) [GaTe₃, with angles of 100 and 106°]. Te1 has 3 Ga (2 at 2.71 and 1 at 2.73 Å). Te2 has 3 Ga (1 at 2.69 and 2 at 2.71 Å). Te3 has 3 Ga (1 at 2.70 and 2 at 2.72 Å).", "Stability: no mode is imaginary at the wavevectors that were calculated, and the interpolation finds none between them, though it can miss a weak instability to a uniform strain. But the mode of 6 cm⁻¹ at q = (0, 0, 1/2) is within the calculation's noise of zero, and so might be imaginary. Here q is in the reciprocal axes of the conventional cell.", "At Γ the optical modes are at 38, 38, 40, 48, 49, 51, 59, 61, 64, 66, 82, 85, 99, 102, 105, 133, 140, 151, 154, 156, 157, 159, 164, 164, 165, 186, 196, 199, 201, 201, 252, 260 and 268 cm⁻¹. No mode elsewhere is higher.", "On the zone's boundary, where a wave doubles the cell, the lowest mode at each point is 6 cm⁻¹ at q = (0, 0, 1/2), 6 cm⁻¹ at q = (1, 0, 1/2), 7 cm⁻¹ at q = (1, 0, 0), 43 cm⁻¹ at q = (1/2, 1/2, 0) and 43 cm⁻¹ at q = (1/2, 1/2, 1/2). The softest has 71% of its kinetic energy on Te and 29% on Ga.", "Branches, with each element's share of their kinetic energy: 18 from 0 to 114 cm⁻¹ (70% Te, 30% Ga); 15 from 127 to 202 cm⁻¹ (65% Ga, 35% Te); 1 from 250 to 252 cm⁻¹ (96% Ga); 2 from 259 to 269 cm⁻¹ (94% Ga). The widest gap between them spans 48 cm⁻¹. The lowest gap runs from 114 to 127 cm⁻¹, and the frequency of its upper edge is 1.11 times that of its lower edge.", "The mean frequency is 124 cm⁻¹. By element it is 151 for Ga and 97 for Te. At 298 K the root-mean-square displacement along one axis, averaged over all directions, is 0.162 Å for Ga and 0.162 Å for Te. No displacement here counts as a value, and each may be far off, since they rest on a mode that is too near zero beside the calculation's noise.", "The zero-point energy is 23.1 meV per atom, and the vibrational free energy, with it, is −52 meV per atom at 298 K, −216 at 600 K and −493 at 1000 K. At 298 K the entropy is 42.8 and the heat capacity at constant volume 24.0 J/(K·mol of atoms), which is 96% of 3R. These leave out anharmonicity, thermal expansion and any part of the electrons or spins.", "Along (ζ, 0, 0), ζ = 0: 0 (×3), 38, 38, 40, 48, 49, 51, 59, 61, 64, 66, 82, 85, 99, 102, 105, 133, 140, 151, 154, 156, 157, 159, 164, 164, 165, 186, 196, 199, 201, 201, 252, 260, 268; ζ = 1/2*: 6, 13, 21, 29, 34, 45, 50, 51, 51, 59, 59, 64, 65, 81, 83, 99, 101, 107, 136, 140, 150, 153, 156, 157, 159, 164, 166, 167, 190, 196, 198, 200, 202, 251, 260, 267; ζ = 1: 7, 21, 22, 29, 37, 42, 51, 51, 52, 59 (×2), 63, 64, 81, 81, 99, 99, 109, 138, 142, 148, 153, 156, 156, 159, 164, 166, 169, 195, 196, 196, 200, 200, 251, 261, 266.", "Along (0, ζ, 0), ζ = 0: as above; ζ = 1/2*: 43, 46, 48, 48, 52, 56, 61, 65, 68, 73, 74, 79, 84, 90, 90, 106, 109, 114, 128, 140, 140, 159, 160, 162, 166, 166, 169, 180, 183, 186, 187, 192, 193, 250, 260, 260; ζ = 1: 7, 21, 22, 29, 37, 42, 51, 51, 52, 59 (×2), 63, 64, 81, 81, 99, 99, 109, 138, 142, 148, 153, 156, 156, 159, 164, 166, 169, 195, 196, 196, 200, 200, 251, 261, 266.", "Along (0, 0, ζ), ζ = 0: as above; ζ = 1/4*: 3, 12, 21, 27, 34, 44, 49, 50, 51, 59, 60, 64, 65, 82, 83, 100, 101, 107, 136, 140, 150, 154, 156, 157, 159, 164, 165, 167, 189, 196, 198, 201, 201, 251, 260, 267; ζ = 1/2: 6, 19 (×2), 29, 35, 39, 51, 51, 52, 59, 59, 63, 64, 81, 83, 100, 100, 109, 137, 143, 148, 154, 156, 156, 159, 164, 165, 170, 193, 197, 198, 199, 201, 251, 261, 266."]}, "run_times": {"this_calculation": ["The learned potential PET-OMat, relaxation, and finite-displacement phonons in a supercell (96 atoms, 72 displacements): 24 s on 4 vCPUs (AMD EPYC).", "phonopy, phonon spectrum and thermal properties from given force constants (12 atoms): 2 s on 4 vCPUs (Intel Xeon).", "phonopy, phonon dispersion from given force constants (12 atoms): 1 s on 4 vCPUs (Intel Xeon).", "Together these used 1.8 vCPU-minutes."]}}